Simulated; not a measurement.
{"formula": "C16H14N4O2", "space_group": "P-1", "property": "band gap", "method": {"name": "HSE06, without phonons or spin–orbit coupling, but for the values that name the coupling", "program": "dft", "known_error": ""}, "notes": ["Coordinates of k are in the reciprocal axes of the conventional cell."], "values": {"band_gap_eV": 2.14, "gap_type": "indirect, but nearly direct", "valence_top_at": "zone-boundary point k = (−0.5, 0.5, 0.5)", "conduction_bottom_at": "zone-boundary point k = (0, 0.5, −0.5)", "least_direct_gap_eV": 2.16, "least_direct_gap_at": "zone-boundary point k = (0, 0.5, −0.5)", "band_gap_with_spin_orbit_eV": 2.14}, "structure": {"cell": {"a": 7.733, "b": 9.515, "c": 10.647, "alpha": 92.34, "beta": 107.26, "gamma": 113.95}, "sites": [["C", "2i", 0.0061, 0.3098, 0.1169], ["C", "2i", 0.0578, 0.3887, 0.3831], ["C", "2i", 0.1257, 0.6426, 0.7143], ["C", "2i", 0.1522, 0.685, 0.8486], ["C", "2i", 0.1718, 0.097, 0.869], ["C", "2i", 0.1769, 0.0453, 0.7475], ["C", "2i", 0.1889, 0.3411, 0.216], ["C", "2i", 0.2151, 0.3804, 0.3507], ["C", "2i", 0.2106, 0.7898, 0.3565], ["C", "2i", 0.2442, 0.7466, 0.2434], ["C", "2i", 0.2575, 0.1582, 0.6747], ["C", "2i", 0.2693, 0.9475, 0.3994], ["C", "2i", 0.3071, 0.3549, 0.8462], ["C", "2i", 0.3213, 0.3152, 0.7241], ["C", "2i", 0.3626, 0.0568, 0.3286], ["C", "2i", 0.3902, 1.0026, 0.2169], ["H", "2i", -0.0122, 0.2804, 0.0132], ["H", "2i", 0.0788, 0.4185, 0.4877], ["H", "2i", 0.116, 0.0137, 0.9308], ["H", "2i", 0.1255, 0.9223, 0.7115], ["H", "2i", 0.1397, 0.7034, 0.4106], ["H", "2i", 0.1984, 0.6243, 0.2063], ["H", "2i", 0.2502, 0.6396, 0.6889], ["H", "2i", 0.3001, 0.3033, 0.085], ["H", "2i", 0.3388, 0.7702, 0.0303], ["H", "2i", 0.3552, 0.4005, 0.4275], ["H", "2i", 0.3562, 0.4762, 0.8885], ["H", "2i", 0.3872, 0.4048, 0.6707], ["H", "2i", 0.4097, 0.1802, 0.3588], ["H", "2i", 0.4613, 0.0836, 0.1585], ["O", "2i", 0.333, 0.7214, 0.9424], ["O", "2i", 0.3424, 0.3345, 0.185], ["N", "2i", 0.2283, 0.9825, 0.5146], ["N", "2i", 0.2367, 0.2482, 0.9186], ["N", "2i", 0.2924, 0.1257, 0.556], ["N", "2i", 0.3316, 0.8503, 0.1743]], "relaxed_in": "r²SCAN+rVV10", "starting_structure": "a measured one from the Crystallography Open Database"}, "ground_state": {"method": "r²SCAN+rVV10", "program": "dft", "energy_above_hull_meV_per_atom": 262, "band_gap_eV": 1.27, "magnetic_order": "none"}, "notes_on_the_results": {"notes": ["Spin–orbit coupling doesn't change the gap in r²SCAN on this structure, and so is taken not to change HSE06's.", "The remaining notes are on the crystal's structure and ground state.", "Its volume ends 9% smaller than in the measured structure from which it began. The calculation leaves out thermal and zero-point expansion."]}, "run_times": {"this_property": ["HSE06 single point with band energies (72 atoms, 18 k-points, bands at 8 k-points): 53 s on 32 vCPUs (Intel Xeon).", "r²SCAN single point, 2 runs (72 atoms): 10 s (18 k-points) and 20 s (60 k-points) on 16 vCPUs.", "r²SCAN single point with band energies, 2 runs (72 atoms, 18 k-points): 20 s (bands at 46 k-points) and 49 s (bands at 78 k-points) on 16 vCPUs.", "r²SCAN+SOC single point with band energies (72 atoms, 18 k-points, with a search for the band edges over many further k-points): 46 s on 16 vCPUs (Intel Xeon).", "Together these used 67 vCPU-minutes.", "Of these, the runs added for a study of the band edges with spin–orbit coupling (methods run: r²SCAN, r²SCAN+SOC) used 39 vCPU-minutes.", "A calculation may also rest on runs that weren't added for it."]}}